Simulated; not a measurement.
{"formula": "Ba3MgTa2O9", "space_group": "P-3m1", "property": "relaxed structure and ground state", "method": {"name": "BLYP", "program": "dft", "in_general": "The crystal is relaxed with density functional theory in a plane-wave PAW code, using BLYP, a GGA functional, with spin. DFT starts from a learned potential's guess (PET-MAD or PET-OMat) where that lies near the starting structure, and from the starting structure too where the guess goes far. A few collinear magnetic orders are tried wherever a moment survives, and the relaxation keeps the starting symmetry unless such an order lowers it. All this is at 0 K, for perfectly ordered crystals, without zero-point energy, spin–orbit coupling, a Hubbard U or long-range dispersion forces."}, "values": {"volume_Å3_per_atom": 14.47, "density_g_per_cm3": 7.21, "formation_energy_eV_per_atom": -3.143, "band_gap_eV": 3.36, "least_direct_gap_eV": 3.53, "magnetic_order": "none"}, "structure": {"cell": {"a": 5.887, "c": 7.231}, "sites": [["Ba", "1a", 0, 0, 0], ["Ba", "2d", "1/3", "2/3", 0.3354], ["Mg", "1b", 0, 0, 0.5], ["Ta", "2d", "1/3", "2/3", 0.8229], ["O", "3e", 0.5, 0, 0], ["O", "6i", 0.1726, 0.8274, 0.6758]], "relaxed_in": "BLYP", "starting_structure": "a measured one from the Crystallography Open Database", "before_relaxation": {"space_group": "P-3m1", "cell": {"a": 5.774, "c": 7.094}, "sites": [["Ba", "1a", 0, 0, 0], ["Ba", "2d", "1/3", "2/3", 0.335], ["Mg", "1b", 0, 0, 0.5], ["Ta", "2d", "1/3", "2/3", 0.8224], ["O", "3e", 0.5, 0, 0], ["O", "6i", 0.1708, 0.8292, 0.6748]]}}, "measured": ["Measured at an unlisted temperature: a = 5.774 Å and c = 7.094 Å (Lufaso, Chemistry of Materials, 2004; COD 4000400). The relaxed volume is 6.0% larger. In the measured cell, the relaxed fractional coordinates put every atom within 0.02 Å of its measured place."], "notes_on_the_results": {"notes": ["Relaxed Ba₃MgTa₂O₉: space group P-3m1, 15 atoms in the primitive cell, 14.47 Å³ per atom, 7.21 g/cm³", "Neighbours: Ba1 has 12 O (6 at 2.93 and 6 at 2.94 Å) [BaO₁₂ cuboctahedron]. Ba2 has 12 O (6 at 2.95 and 6 at 2.96 Å) [BaO₁₂ cuboctahedron]. Mg has 6 O at 2.17 Å [MgO₆ octahedron]. Ta has 6 O (3 at 1.95 and 3 at 2.13 Å) [TaO₆ octahedron]. O1 has 2 Ta at 2.13 Å (180° apart) and 4 Ba (2 at 2.94 and 2 at 2.96 Å). O2 has 1 Ta at 1.95 Å, 1 Mg at 2.17 Å and 4 Ba (1 at 2.93, 2 at 2.95 and 1 at 2.96 Å). The shortest Ba–Ta distance is 3.53 Å and Ba–Mg 3.60 Å.", "Formation energy: −3.143 eV per atom, from bcc Ba (space group Im-3m), hcp Mg (space group P6_3/mmc), bcc Ta (space group Im-3m) and O₂ molecules.", "Magnetism: no moments survive from a start with parallel spins.", "Band gap (BLYP): 3.36 eV, indirect, from A to Γ. The least direct gap is 3.53 eV, at a point near k = (0, 0, 0.1). Here k is in the reciprocal axes of the conventional cell."]}, "run_times": {"this_calculation": ["BLYP single point, 2 runs (15 atoms): 5 s (240 k-points) and 7 s (4×4×4 k-mesh, spin-polarised) on 4 vCPUs (AMD EPYC).", "BLYP relaxation (15 atoms, 4×4×4 k-mesh, 8 steps): 31 s on 4 vCPUs (Intel Xeon).", "BLYP single point with band energies, 3 runs (15 atoms, 4×4×4 k-mesh): from 3 s (bands at 7 k-points) to 8 s (bands at 39 k-points) on 4 vCPUs (AMD EPYC), summing to 15 s.", "Together these used 3.9 vCPU-minutes."]}}